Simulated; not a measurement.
{"formula": "Cs3HoSb2", "space_group": "Ibam", "property": "relaxed structure and formation energy", "method": {"name": "r²SCAN+rVV10", "program": "our DFT code"}, "notes": ["A learned potential took the relaxation's first steps, and DFT finished it. No distortion of lower symmetry was looked for, except any that an order of spins or orbitals brings, so the crystal may be unstable against one.", "The values with spin–orbit coupling rest on a further run, with no atom moved. All the others leave it out.", "The hull is built from a list of measured and predicted phases of these elements, in the same method. Most of those were relaxed by a learned potential and then loosely by DFT, which in a few left the potential's cell as it was.", "A label such as Cs1 counts that element's sites, in the structure's order.", "Our list of phases has no other structure of this formula, so none was compared.", "Ho is calculated as trivalent, with its 4f electrons held in the core, so their moment and levels are left out. Its PAW file is pslibrary's, regenerated with an added f projector that was set by agreement with VASP.", "Holding 4f in the core leaves false steps in formation energy from one lanthanide to the next. The energy above the hull mostly cancels these steps. A frozen 4f shell overstates the lanthanides' contraction. In our r²SCAN tests against measured cells, insulators' volumes were typically 2% too large with Pr or Nd and 1 to 2% too small with Dy to Tm, against 0.5% too large with Y, La or Lu.", "Without spin–orbit coupling, a narrow gap in r²SCAN+rVV10 of a compound of Sb, Te, Hg or Tl can be too wide as well as too narrow.", "Its values with spin–orbit coupling are our DFT code's without it, plus the changes that VASP finds in r²SCAN, since our DFT code can't add it with our PAW files that hold 4f electrons in the core."], "structure": {"cell": {"a": 8.989, "b": 16.91, "c": 7.707}, "sites": [["Cs", "4a", 0, 0, 0.25], ["Cs", "8j", 0.2291, 0.319, 0], ["Ho", "4b", 0.5, 0, 0.25], ["Sb", "8j", 0.1842, 0.5967, 0]], "relaxed_in": "r²SCAN+rVV10", "before_relaxation": {"source": "a guess, made by putting other elements into another crystal's structure, and relaxing or resizing it with learned potentials", "space_group": "Ibam", "cell": {"a": 8.971, "b": 16.929, "c": 7.771}, "sites": [["Cs", "4a", 0, 0, 0.25], ["Cs", "8j", 0.2066, 0.3155, 0], ["Ho", "4b", 0.5, 0, 0.25], ["Sb", "8j", 0.1837, 0.5945, 0]]}}, "values": {"formation_energy_eV_per_atom": -0.824, "energy_above_hull_meV_per_atom": 19, "band_gap_eV": 1.11, "gap_is_direct": true, "least_direct_gap_eV": 1.11, "density_g_per_cm3": 4.58, "volume_Å3_per_atom": 48.81, "magnetic_order_without_4f_moments": "none", "formation_energy_with_spin_orbit_eV_per_atom": -0.825, "band_gap_with_spin_orbit_eV": 1.08, "least_direct_gap_with_spin_orbit_eV": 1.08, "dimensions_of_bonding": 3, "is_polar": false, "nearest_neighbours_Å": {"Ho–Sb": 3.02, "Cs–Sb": 3.8}, "neighbours": {"Cs1": "4 Sb at 3.80 Å and 6 Cs (2 at 3.85 and 4 at 4.36 Å)", "Cs2": "4 Sb (1 at 3.84, 1 at 3.98 and 2 at 4.13 Å), 2 Ho at 4.16 Å and 4 Cs (2 at 4.36 and 2 at 4.52 Å) [1 more Sb at 4.71 Å]", "Ho": "4 Sb at 3.02 Å, 2 Ho at 3.85 Å and 4 Cs at 4.16 Å", "Sb": "2 Ho at 3.02 Å (79° apart) and 6 Cs at 3.80 to 4.13 Å [1 more Cs at 4.71 Å]"}, "lowest_mixture_of_other_formulas": [{"formula": "Cs3Sb", "space_group": "Pmmn", "share_of_atoms": 0.667, "formation_energy_eV_per_atom": -0.578, "structure_is_from": "our own calculations"}, {"formula": "HoSb", "space_group": "Fm-3m", "share_of_atoms": 0.333, "formation_energy_eV_per_atom": -1.372, "structure_is_from": "the Materials Project"}], "energy_above_that_mixture_meV_per_atom": 19}, "notes_on_the_results": {"notes": ["The formation energy is relative to bcc Cs, hcp Ho (taken without spin, though weak 5d moments would lower that metal by about 20 meV per atom in r²SCAN with 4f frozen) and rhombohedral Sb.", "No moments survive from a start with parallel spins.", "The band gap is direct, at Γ.", "In VASP's r²SCAN, the gap with spin–orbit coupling is 1.16 eV, against 1.19 eV without it."], "on_the_method": {"known_error": "On compounds with a large volume per atom in our tests, it missed measured formation enthalpies by 0.06 eV per atom and volumes by 1.7% on average. Its competing phases and elements may have used any of our builds. Put on one zero, their energies agreed within 0.13 meV per atom in nine of ten, but about one magnetic run in fifty ended in another state."}}, "run_times": {"relaxation_and_ground_state": ["The learned potential PET-OMat, first guess at the structure, which DFT may not use (12 atoms): 11 s on 4 vCPUs (AMD EPYC).", "Our DFT code, r²SCAN+rVV10 single point (12 atoms, 16 k-points, spin-polarised): 24 s on 4 vCPUs (Intel Xeon).", "Our DFT code, r²SCAN+rVV10 relaxation, 2 runs (12 atoms): 11 s (75 k-points, 2 steps) and 15 s (32 k-points, 8 steps) on 16 vCPUs (Intel Xeon).", "Our DFT code, r²SCAN+rVV10 single point with band energies (12 atoms, 16 k-points, bands at 32 k-points): 12 s on 16 vCPUs (Intel Xeon).", "Our DFT code, r²SCAN+rVV10 single point with band energies (12 atoms, 16 k-points, bands at 4 k-points): 19 s on 4 vCPUs (Intel Xeon)."]}}